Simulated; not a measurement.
{"formula": "Ag9InAl2", "space_group": "P4/mmm", "property": "Bader charges", "method": {"name": "r²SCAN, with Bader's analysis of the density", "program": "our DFT code", "known_error": "In our tests on over 100 crystals, our DFT code's and VASP's mean charges of an element differed by 0.01 e in the median, and by about 0.3 e at most, in perchlorates, where our DFT code's match a calculation with all the electrons."}, "notes": ["Sites are numbered by element in the order of the structure's list, and are given only where an element's atoms differ by 0.05 e or more.", "A Bader charge is not an oxidation state: in a salt it's usually smaller, and in an alloy it also counts how the atoms share the space.", "Our own script averages the atoms' charges, and gives any maximum of the density on a bond between two like atoms of a non-metal or metalloid to those atoms.", "Electrons between the atoms, as in an electride, count as an atom's unless the density has a maximum there."], "structure": {"cell": {"a": 4.116, "c": 12.183}, "sites": [["Ag", "1a", 0, 0, 0], ["Ag", "2e", 0, 0.5, 0.5], ["Ag", "2g", 0, 0, 0.338], ["Ag", "4i", 0, 0.5, 0.1761], ["In", "1c", 0.5, 0.5, 0], ["Al", "2h", 0.5, 0.5, 0.3375]], "relaxed_in": "r²SCAN", "starting_structure": "a calculated one from the Alexandria database"}, "values": {"mean_charges_e": {"Ag": -0.27, "In": 0.44, "Al": 1.01}, "charges_of_unlike_sites_e": {"Ag1": -0.17, "Ag2": -0.36, "Ag3": -0.28, "Ag4": -0.25}, "mean_basin_volumes_Å3": {"Ag": 18.2, "In": 18.2, "Al": 12.0}}, "ground_state": {"method": "r²SCAN", "program": "our DFT code", "energy_above_hull_meV_per_atom": 36, "magnetic_order": "none"}, "run_times": {"this_property": ["Our DFT code, r²SCAN single point with Bader charges (12 atoms, 432 k-points): 53 s on 4 vCPUs (Intel Xeon)."]}}